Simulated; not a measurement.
{"formula": "Ca4Bi6O13", "space_group": "Amm2", "property": "infrared spectrum", "method": {"name": "r²SCAN, from the harmonic vibrations at Γ and the Born charges", "program": "dft", "known_error": "In our tests of r²SCAN on 200 measured infrared and Raman lines of 41 crystals, half of the frequencies were within 1.6% and nine in ten within 7%, soft ones worst, but no intensity was compared with a measurement."}, "notes": ["By symmetry, the optical modes are 14A2, seen in Raman spectra alone; and 19A1 + 15B1 + 18B2, seen in both Raman and infrared spectra.", "Only a few kinds of bond are examined in naming a mode's motion, so it may also stretch others.", "The lines are at their harmonic, transverse frequencies. Stability away from Γ wasn't calculated. Intensities are areas, averaged over directions and for a mole of the formula as it's written. A relative one has the largest as 100, and is null where symmetry forbids the line. Brackets give the direction of the field that is absorbed. Only the main shares of the kinetic energy are given.", "r²SCAN can greatly overstate the polar distortion of a salt of Pb or Bi, and the frequencies and the static permittivity may then be well off.", "The values leave out spin–orbit coupling.", "The remaining notes are on the crystal's structure and ground state.", "With spin–orbit coupling a gap in r²SCAN is usually too narrow, so it needn't be nearer the real one than the gap without."], "caution": "Some of these results are doubtful; see the notes after them.", "structure": {"cell": {"a": 7.229, "b": 17.476, "c": 5.935}, "sites": [["Ca", "8f", 0.2469, 0.2147, 0], ["Bi", "4c", 0.2722, 0, 0.0705], ["Bi", "4d", 0, 0.1118, 0.5495], ["Bi", "4e", 0.5, 0.1137, 0.5578], ["O", "2a", 0, 0, 0.1677], ["O", "4d", 0, 0.217, 0.7157], ["O", "4e", 0.5, 0.2203, 0.7059], ["O", "8f", 0.2432, 0.1536, 0.3559], ["O", "8f", 0.267, 0.0895, 0.84]], "relaxed_in": "r²SCAN", "starting_structure": "a calculated one from the Alexandria database"}, "values": {"infrared_active_lines": 52, "strongest_line_cm-1": 354, "its_intensity_km_per_mol": 2274, "total_intensity_km_per_mol": 19544, "highest_polar_longitudinal_frequency_cm-1": 715, "lines": [{"frequency_cm-1": 44, "symmetry": "A2", "relative_intensity": null, "raman_active": true, "kinetic_energy": "Bi 97%"}, {"frequency_cm-1": 47, "symmetry": "B1 (∥ a)", "relative_intensity": 14, "raman_active": true, "kinetic_energy": "Bi 95%"}, {"frequency_cm-1": 54, "symmetry": "B2 (∥ b)", "relative_intensity": 5, "raman_active": true, "kinetic_energy": "Bi 62%, O 38%"}, {"frequency_cm-1": 58, "symmetry": "B1 (∥ a)", "relative_intensity": 13, "raman_active": true, "kinetic_energy": "Bi 79%, O 18%"}, {"frequency_cm-1": 61, "symmetry": "A2", "relative_intensity": null, "raman_active": true, "kinetic_energy": "Bi 88%"}, {"frequency_cm-1": 66, "symmetry": "A1 (∥ c)", "relative_intensity": 0, "raman_active": true, "kinetic_energy": "Bi 88%"}, {"frequency_cm-1": 75, "symmetry": "B2 (∥ b)", "relative_intensity": 0, "raman_active": true, "kinetic_energy": "Bi 87%"}, {"frequency_cm-1": 85, "symmetry": "A1 (∥ c)", "relative_intensity": 0, "raman_active": true, "kinetic_energy": "Bi 69%, O 27%"}, {"frequency_cm-1": 94, "symmetry": "B2 (∥ b)", "relative_intensity": 3, "raman_active": true, "kinetic_energy": "Bi 57%, O 42%"}, {"frequency_cm-1": 97, "symmetry": "A1 (∥ c)", "relative_intensity": 0, "raman_active": true, "kinetic_energy": "Bi 88%"}, {"frequency_cm-1": 100, "symmetry": "B2 (∥ b)", "relative_intensity": 3, "raman_active": true, "kinetic_energy": "Bi 74%, O 26%"}, {"frequency_cm-1": 109, "symmetry": "A2", "relative_intensity": null, "raman_active": true, "kinetic_energy": "Bi 78%"}, {"frequency_cm-1": 111, "symmetry": "A1 (∥ c)", "relative_intensity": 4, "raman_active": true, "kinetic_energy": "Bi 80%"}, {"frequency_cm-1": 113, "symmetry": "A1 (∥ c)", "relative_intensity": 0, "raman_active": true, "kinetic_energy": "Bi 60%, O 38%"}, {"frequency_cm-1": 113, "symmetry": "B2 (∥ b)", "relative_intensity": 0, "raman_active": true, "kinetic_energy": "Bi 95%"}, {"frequency_cm-1": 120, "symmetry": "B1 (∥ a)", "relative_intensity": 16, "raman_active": true, "kinetic_energy": "Ca 56%, Bi 28%, O 16%"}, {"frequency_cm-1": 126, "symmetry": "A2", "relative_intensity": null, "raman_active": true, "kinetic_energy": "Ca 96%"}, {"frequency_cm-1": 140, "symmetry": "B1 (∥ a)", "relative_intensity": 2, "raman_active": true, "kinetic_energy": "Bi 60%, Ca 27%"}, {"frequency_cm-1": 156, "symmetry": "B1 (∥ a)", "relative_intensity": 4, "raman_active": true, "kinetic_energy": "Ca 53%, Bi 38%"}, {"frequency_cm-1": 168, "symmetry": "A2", "relative_intensity": null, "raman_active": true, "kinetic_energy": "O 87%"}, {"frequency_cm-1": 173, "symmetry": "A1 (∥ c)", "relative_intensity": 0, "raman_active": true, "kinetic_energy": "Ca 56%, Bi 29%, O 16%"}, {"frequency_cm-1": 195, "symmetry": "B1 (∥ a)", "relative_intensity": 95, "raman_active": true, "kinetic_energy": "O 50%, Ca 45%"}, {"frequency_cm-1": 195, "symmetry": "B2 (∥ b)", "relative_intensity": 6, "raman_active": true, "kinetic_energy": "O 94%"}, {"frequency_cm-1": 204, "symmetry": "A1 (∥ c)", "relative_intensity": 5, "raman_active": true, "kinetic_energy": "Bi 49%, O 41%"}, {"frequency_cm-1": 205, "symmetry": "B2 (∥ b)", "relative_intensity": 0, "raman_active": true, "kinetic_energy": "Ca 96%"}, {"frequency_cm-1": 206, "symmetry": "B1 (∥ a)", "relative_intensity": 45, "raman_active": true, "kinetic_energy": "O 73%, Ca 26%"}, {"frequency_cm-1": 208, "symmetry": "A2", "relative_intensity": null, "raman_active": true, "kinetic_energy": "O 70%, Ca 18%"}, {"frequency_cm-1": 213, "symmetry": "A1 (∥ c)", "relative_intensity": 10, "raman_active": true, "kinetic_energy": "O 45%, Ca 43%"}, {"frequency_cm-1": 218, "symmetry": "B1 (∥ a)", "relative_intensity": 11, "raman_active": true, "kinetic_energy": "Ca 64%, O 34%"}, {"frequency_cm-1": 235, "symmetry": "B2 (∥ b)", "relative_intensity": 0, "raman_active": true, "kinetic_energy": "O 61%, Ca 26%"}, {"frequency_cm-1": 236, "symmetry": "A1 (∥ c)", "relative_intensity": 24, "raman_active": true, "kinetic_energy": "Ca 59%, O 39%"}, {"frequency_cm-1": 243, "symmetry": "B2 (∥ b)", "relative_intensity": 3, "raman_active": true, "kinetic_energy": "O 75%, Ca 18%"}, {"frequency_cm-1": 248, "symmetry": "A1 (∥ c)", "relative_intensity": 5, "raman_active": true, "kinetic_energy": "Ca 71%, O 19%"}, {"frequency_cm-1": 249, "symmetry": "A2", "relative_intensity": null, "raman_active": true, "kinetic_energy": "Ca 66%, O 29%"}, {"frequency_cm-1": 273, "symmetry": "A2", "relative_intensity": null, "raman_active": true, "kinetic_energy": "Ca 56%, O 44%"}, {"frequency_cm-1": 274, "symmetry": "A1 (∥ c)", "relative_intensity": 19, "raman_active": true, "kinetic_energy": "O 77%"}, {"frequency_cm-1": 274, "symmetry": "B2 (∥ b)", "relative_intensity": 16, "raman_active": true, "kinetic_energy": "O 56%, Ca 39%"}, {"frequency_cm-1": 282, "symmetry": "A2", "relative_intensity": null, "raman_active": true, "kinetic_energy": "O 70%, Ca 28%"}, {"frequency_cm-1": 294, "symmetry": "B1 (∥ a)", "relative_intensity": 46, "raman_active": true, "kinetic_energy": "O 92%"}, {"frequency_cm-1": 295, "symmetry": "A1 (∥ c)", "relative_intensity": 12, "raman_active": true, "kinetic_energy": "O 95%"}, {"frequency_cm-1": 304, "symmetry": "A1 (∥ c)", "relative_intensity": 30, "raman_active": true, "kinetic_energy": "O 91%"}, {"frequency_cm-1": 305, "symmetry": "B2 (∥ b)", "relative_intensity": 5, "raman_active": true, "kinetic_energy": "Ca 90%"}, {"frequency_cm-1": 306, "symmetry": "A2", "relative_intensity": null, "raman_active": true, "kinetic_energy": "O 98%"}, {"frequency_cm-1": 315, "symmetry": "A2", "relative_intensity": null, "raman_active": true, "kinetic_energy": "O 89%"}, {"frequency_cm-1": 320, "symmetry": "B1 (∥ a)", "relative_intensity": 0, "raman_active": true, "kinetic_energy": "O 94%"}, {"frequency_cm-1": 333, "symmetry": "B2 (∥ b)", "relative_intensity": 4, "raman_active": true, "kinetic_energy": "O 94%"}, {"frequency_cm-1": 333, "symmetry": "A1 (∥ c)", "relative_intensity": 41, "raman_active": true, "kinetic_energy": "O 94%"}, {"frequency_cm-1": 347, "symmetry": "A2", "relative_intensity": null, "raman_active": true, "kinetic_energy": "O 98%", "motion": "stretches Bi–O"}, {"frequency_cm-1": 347, "symmetry": "B1 (∥ a)", "relative_intensity": 7, "raman_active": true, "kinetic_energy": "O 99%", "motion": "stretches Bi–O"}, {"frequency_cm-1": 354, "symmetry": "B2 (∥ b)", "relative_intensity": 100, "raman_active": true, "kinetic_energy": "O 93%"}, {"frequency_cm-1": 374, "symmetry": "B1 (∥ a)", "relative_intensity": 11, "raman_active": true, "kinetic_energy": "O 98%"}, {"frequency_cm-1": 396, "symmetry": "B2 (∥ b)", "relative_intensity": 13, "raman_active": true, "kinetic_energy": "O 98%", "motion": "stretches Bi–O"}, {"frequency_cm-1": 398, "symmetry": "A2", "relative_intensity": null, "raman_active": true, "kinetic_energy": "O 99%", "motion": "stretches Bi–O"}, {"frequency_cm-1": 425, "symmetry": "A1 (∥ c)", "relative_intensity": 36, "raman_active": true, "kinetic_energy": "O 96%", "motion": "stretches Bi–O"}, {"frequency_cm-1": 441, "symmetry": "B2 (∥ b)", "relative_intensity": 24, "raman_active": true, "kinetic_energy": "O 98%", "motion": "stretches Bi–O"}, {"frequency_cm-1": 442, "symmetry": "B1 (∥ a)", "relative_intensity": 0, "raman_active": true, "kinetic_energy": "O 96%", "motion": "stretches Bi–O"}, {"frequency_cm-1": 462, "symmetry": "A1 (∥ c)", "relative_intensity": 11, "raman_active": true, "kinetic_energy": "O 93%", "motion": "stretches Bi–O"}, {"frequency_cm-1": 508, "symmetry": "A2", "relative_intensity": null, "raman_active": true, "kinetic_energy": "O 94%", "motion": "stretches Bi–O"}, {"frequency_cm-1": 529, "symmetry": "B2 (∥ b)", "relative_intensity": 68, "raman_active": true, "kinetic_energy": "O 95%", "motion": "stretches Bi–O"}, {"frequency_cm-1": 540, "symmetry": "B1 (∥ a)", "relative_intensity": 16, "raman_active": true, "kinetic_energy": "O 95%", "motion": "stretches Bi–O"}, {"frequency_cm-1": 549, "symmetry": "A1 (∥ c)", "relative_intensity": 0, "raman_active": true, "kinetic_energy": "O 94%", "motion": "stretches Bi–O"}, {"frequency_cm-1": 557, "symmetry": "B2 (∥ b)", "relative_intensity": 0, "raman_active": true, "kinetic_energy": "O 96%", "motion": "stretches Bi–O"}, {"frequency_cm-1": 583, "symmetry": "A1 (∥ c)", "relative_intensity": 34, "raman_active": true, "kinetic_energy": "O 95%", "motion": "stretches Bi–O"}, {"frequency_cm-1": 588, "symmetry": "A1 (∥ c)", "relative_intensity": 14, "raman_active": true, "kinetic_energy": "O 95%", "motion": "stretches Bi–O"}, {"frequency_cm-1": 588, "symmetry": "B2 (∥ b)", "relative_intensity": 7, "raman_active": true, "kinetic_energy": "O 94%", "motion": "stretches Bi–O"}, {"frequency_cm-1": 670, "symmetry": "B1 (∥ a)", "relative_intensity": 74, "raman_active": true, "kinetic_energy": "O 96%", "motion": "stretches Bi–O"}]}, "ground_state": {"method": "r²SCAN", "program": "dft", "energy_above_hull_meV_per_atom": 4, "magnetic_order": "none"}, "notes_on_the_results": {"notes": ["The second strongest line, at 195 cm⁻¹, is 95% as strong as the strongest, so a small error could make them change places.", "The Born charges, as means over directions and each element's atoms, are 2.51 for Ca, 3.67 for Bi and −2.47 for O. A line's dipole needn't follow from the mean Born charges, since their principal values run from 2.09 to 3.04 for Ca, from 2.51 to 5.48 for Bi and from −5.62 to −1.25 for O.", "The remaining notes are on the crystal's structure and ground state.", "Without spin–orbit coupling, a wide gap in r²SCAN of an oxide of Bi is typically within about 10% of the measured edge of absorption."]}, "run_times": {"this_property": ["r²SCAN DFPT Γ-point phonons, permittivity and Born charges with their ground state (23 atoms, 48 k-points, 162-point k-mesh for the density and further k-points of its own for the field's response): 2.6 min on 16 vCPUs (AMD EPYC)."]}}